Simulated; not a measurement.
{"formula": "P2Se", "space_group": "Pm", "property": "effective masses", "method": {"name": "r²SCAN+rVV10 without spin–orbit coupling or phonons, as the bare bands' conductivity masses, averaged over each edge's carriers at 300 K", "program": "The DFT code and BoltzTraP2 26.3.1", "known_error": "In our tests against HSE06 with spin–orbit coupling, r²SCAN's mean masses were 8% off for the electrons of 12 semiconductors and 13% off for the holes of nine, which were mostly too light."}, "notes": ["A carrier's mass is the harmonic mean over directions.", "The distance to the next band is the least at one k-point, among the states within 0.1 eV of the edge.", "Coordinates of k are in the reciprocal axes of the conventional cell."], "caution": "The crystal's structure or ground state is in some doubt; see the notes after the results.", "structure": {"cell": {"a": 5.523, "b": 3.323, "c": 8.045, "beta": 98.39}, "sites": [["P", "1a", 0, 0, 0], ["P", "1a", 0.2822, 0, 0.8255], ["P", "1b", 0.1106, 0.5, 0.1788], ["P", "1b", 0.5217, 0.5, 0.207], ["Se", "1a", 0.579, 0, 0.4062], ["Se", "1b", 0.0982, 0.5, 0.6541]], "relaxed_in": "r²SCAN+rVV10", "starting_structure": "a calculated one from the Alexandria database"}, "values": {"electron_mass_mₑ": 0.63, "electron_masses_by_direction_mₑ": {"along b": 0.46, "at 4° from [101]": 0.51, "at 24° from a": 1.6}, "electron_density_of_states_mass_mₑ": 1.1, "effective_density_of_conduction_states_at_300_K_per_cm3": 2.8e+19, "conduction_bottom_at": "near k = (0, 0.37, 0)", "distance_to_the_next_conduction_band_eV": 0.94, "hole_mass_mₑ": 0.91, "hole_masses_by_direction_mₑ": {"at 7° from the normal to the ab plane": 0.45, "at 7° from a": 1.8, "along b": 2.0}, "hole_density_of_states_mass_mₑ": 2.0, "effective_density_of_valence_states_at_300_K_per_cm3": 7.1e+19, "valence_top_at": "near k = (0.29, 0, −0.38)", "distance_to_the_next_valence_band_eV": 0.71}, "ground_state": {"method": "r²SCAN+rVV10", "program": "dft", "energy_above_hull_meV_per_atom": 69, "magnetic_order": "none"}, "notes_on_the_results": {"notes": ["The remaining notes are on the crystal's structure and ground state.", "At its size, the gap in r²SCAN+rVV10 is typically 20 to 40% too narrow, by our tests, and can be under half the real one."]}, "run_times": {"this_property": ["r²SCAN+rVV10 single point with band energies, 2 runs (6 atoms, 150 k-points): 12 s (bands at 1 k-point) and 19 s (bands at 110 k-points) on 4 vCPUs (Intel Xeon).", "r²SCAN+rVV10 single point with band energies, 4 runs (6 atoms, 150 k-points): from 7 s (bands at 287 k-points) to 14 s (bands at 320 k-points) on 16 vCPUs (Intel Xeon), summing to 47 s.", "BoltzTraP2, band interpolation and Boltzmann transport (6 atoms, 3 bands, 601 irreducible k-points): 6 s on 4 vCPUs (Intel Xeon).", "Together these used 15 vCPU-minutes."]}}